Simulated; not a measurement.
{"formula": "Mn3Ti3Te2O16", "space_group": "Cm", "property": "orbital make-up of the electronic states", "method": {"name": "r²SCAN+U (U = 1.7 eV on Mn and 1.4 eV on Ti), with Löwdin's projections of the states", "program": "our DFT code", "known_error": "In our tests on eleven compounds of Cr to Ni, VASP's U, which acts on other orbitals than our DFT code's, gave the d states 1 to 9 points more of the valence edge, in one made the lowest empty state another band's, and moved the d states' centre up by up to 0.4 eV and the anion's p down by up to 0.6 in the five where those were compared, while another choice of orbitals often changes a share by 10 to 60% of itself."}, "notes": ["Our DFT code projects the states on free atoms' orbitals, made orthogonal by Löwdin's method, and our own script averages over energy, so counts and shares are approximate.", "A shell's centre is the mean energy of the middle 80% of its filled states, over all its element's atoms, and its marks are the means around their 10% and 90% points. Its count includes its share of the bonds, so a formally empty shell has one too.", "What a shell has below the lowest energy that is counted, as in the 2s bands of N, O and F, is left out, so its count can be short.", "Energies are from the valence-band top, and states are counted down to −12 eV, or −17 for Te 5s. A shell may have gaps between its marks, so its centre is a mean and needn't be a level. Weight in a distant band can pull a mark far out, and the centre too.", "The U lowers the filled states of the shell that it acts on and raises the empty ones, so these figures depend on its size.", "The shares of the highest filled and the lowest empty state are means over any states that are degenerate with them. Those within 0.3 eV can differ, since a flatter band nearby can outweigh that state.", "The rest of the states lies in shells that aren't named, such as most elements' outer s, or in no orbital, as between the atoms. Most metals' empty p shells aren't projected on, so their neighbours' counts and shares take in part of that weight.", "These states are calculated without spin–orbit coupling, which would split Te 5p.", "The remaining notes are on the crystal's structure and ground state.", "In our tests on oxides, the gap in r²SCAN with a U missed measured ones by 0.5 eV on average, and was about as often too wide as too narrow.", "r²SCAN+U can choose the wrong magnetic order, or give one to a crystal that really has none."], "caution": "The crystal's structure or ground state is in some doubt; see the notes after the results.", "structure": {"cell": {"a": 10.708, "b": 5.922, "c": 9.16, "beta": 92.87}, "sites": [["Mn", "2a", 0, 0, 0], ["Mn", "4b", 0.0776, 0.2544, 0.4951], ["Ti", "2a", 0.3291, 0, 0.5078], ["Ti", "4b", 0.2554, 0.2511, -0.0019], ["Te", "2a", 0.5016, 0, 0.7784], ["Te", "2a", 0.835, 0, 0.2799], ["O", "2a", -0.0052, 0, 0.3863], ["O", "2a", 0.1651, 0, 0.5818], ["O", "2a", 0.1813, 0, 0.0856], ["O", "2a", 0.3525, 0, 0.9006], ["O", "2a", 0.4906, 0, 0.4034], ["O", "2a", 0.6328, 0, 0.6325], ["O", "2a", 0.6935, 0, 0.1349], ["O", "2a", 0.8156, 0, 0.8937], ["O", "4b", 0.0848, 0.2693, 0.8887], ["O", "4b", 0.2649, 0.2675, 0.3955], ["O", "4b", 0.3941, 0.2787, 0.1442], ["O", "4b", 0.4166, 0.2104, 0.646]], "relaxed_in": "r²SCAN+U (U = 1.7 eV on Mn and 1.4 eV on Ti)", "starting_structure": "a calculated one from the Materials Project"}, "values": {"filled_shells": {"Mn 3d": {"electrons_per_atom": 5.0, "centre_eV": -3.94, "lower_mark_eV": -6.4, "upper_mark_eV": -1.2}, "Ti 3d": {"electrons_per_atom": 1.9, "centre_eV": -4.84, "lower_mark_eV": -7.0, "upper_mark_eV": -2.8}, "Te 5s": {"electrons_per_atom": 0.7, "centre_eV": -11.26, "lower_mark_eV": -11.5, "upper_mark_eV": -9.2}, "Te 5p": {"electrons_per_atom": 1.2, "centre_eV": -7.3, "lower_mark_eV": -7.9, "upper_mark_eV": -4.9}, "O 2p": {"electrons_per_atom": 5.0, "centre_eV": -4.27, "lower_mark_eV": -7.0, "upper_mark_eV": -2.4}}, "shares_within_0.3_eV_of_the_valence_band_top_percent": {"Mn 3d": 51, "O 2p": 40, "Ti 3d": 5, "the rest": 3}, "shares_within_0.3_eV_of_the_conduction_band_bottom_percent": {"Mn 3d": 47, "O 2p": 34, "Ti 3d": 11, "Te 5s": 1, "Te 5p": 1, "the rest": 6}, "shares_of_the_highest_filled_state_percent": {"Mn 3d": 49, "O 2p": 43, "Ti 3d": 5, "the rest": 3}, "shares_of_the_lowest_empty_state_percent": {"Mn 3d": 45, "O 2p": 32, "Ti 3d": 15, "Te 5s": 2, "Te 5p": 1, "the rest": 6}, "other_spins_edge_below_the_valence_band_top_eV": 1.16, "other_spins_edge_above_the_conduction_band_bottom_eV": 0.01, "top_and_bottom_have_opposite_spins": false}, "ground_state": {"method": "r²SCAN+U", "program": "our DFT code", "energy_above_hull_meV_per_atom": 110, "magnetic_order": "ferrimagnetic", "kind_of_order_is_decided_in_this_method": false}, "notes_on_the_results": {"notes": ["The remaining notes are on the crystal's structure and ground state.", "The magnetic order is undecided, since most of the net moment is that of Mn spins, alone or in chains or layers, on which the other spins' couplings largely cancel, and no order was obtained that differs only in that these alternate.", "The electrons with a U may settle in several states, and this is the lowest that a search found in this cell."]}, "run_times": {"this_property": ["Our DFT code, r²SCAN+U single point with density of states (24 atoms, 144 k-points, 726-point k-mesh for the density of states, spin-polarised): 8.1 min on 16 vCPUs (AMD EPYC)."]}}